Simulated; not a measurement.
{"formula": "ScZr3", "space_group": "Imm2", "property": "optical response and colour of a metal", "method": {"name": "r²SCAN", "program": "dft", "known_error": "In our tests on 21 metals, its reflectance near 633 nm missed the measured one by 4 percentage points in the median, but by 19 to 28 in copper, TiN and AuAl₂, and in an earlier test by 38 in VN."}, "notes": ["The spectrum is that of independent particles, without local fields or spin–orbit coupling. The free electrons' damping isn't calculated, but taken as 0.1 eV. The transitions between bands are smeared by 0.1 eV, and their lifetimes, which would smooth peaks and dips, are left out.", "A reflectance is a flat surface's at normal incidence, and the colour is that of its mirror reflection in daylight. They and ε are means over polarisations. The film is free-standing and has that mean ε, and the sunlight is AM1.5G. The sphere is far smaller than the wavelength, and a value for a range is a mean over photon energy.", "The lowest plasmon is taken as the first energy at which ε₁ rises through zero with an ε₂ under 2, or under 5 if that zero is sharp. The strongest peak of energy loss can lie far higher."], "caution": "The crystal's structure or ground state is in some doubt; see the notes after the results.", "structure": {"cell": {"a": 3.259, "b": 10.246, "c": 5.66}, "sites": [["Sc", "2a", 0, 0, 0], ["Zr", "2b", 0, 0.5, 0.0044], ["Zr", "4d", 0, 0.2507, 0.6714]], "relaxed_in": "r²SCAN", "starting_structure": "a calculated one from the Alexandria database"}, "values": {"unscreened_plasma_energy_of_free_electrons_eV": 2.98, "least_unscreened_plasma_energy_over_polarisations_eV": 2.32, "polarisation_of_plasmon_and_onset": "along a", "lowest_plasmon_eV": 7.27, "interband_onset_eV": null, "reflectance_percent": {"450 nm": 60, "550 nm": 63, "633 nm": 61, "650 nm": 60}, "permittivity_at_633_nm": {"ε1": -0.06, "ε2": 29}, "interband_ε2": {"0.5 eV": 74, "0.75 eV": 56, "1 eV": 41, "1.25 eV": 30, "1.5 eV": 28, "2 eV": 29, "3 eV": 15, "5 eV": 7.3}, "plasmonic_quality_−ε1/ε2_at_633_nm": 0.0, "colour_CIELAB": {"L*": 83, "a*": 0, "b*": 2, "C*": 2}, "sunlight_absorbed_by_an_opaque_piece_percent": 39, "daylight_through_a_10_nm_film_percent": 17, "width_of_hyperbolic_range_eV": 0.0, "absorption_of_a_small_sphere_in_water_um2_per_um3": {"400 to 700 nm": 13, "700 to 1350 nm": 4.5}, "mean_interband_ε2_from_800_to_2500_nm": 44}, "ground_state": {"method": "r²SCAN", "program": "dft", "energy_above_hull_meV_per_atom": 19, "magnetic_order": "none"}, "notes_on_the_results": {"notes": ["The free electrons' plasma energy is 2.98 eV (3.5 along a, 2.3 along b and 3.0 along c). The plasmon is given for light polarised along a, where the crystal conducts best. That polarisation's ε₁ first rises through zero at 0.67 eV, but with an ε₂ of 45 that is too damped to count as a plasmon. The lowest zero that is sharp, or has little loss, is the plasmon at 7.27 eV. By axis, the lowest plasmons are: 7.27 eV (a zero at 0.67 eV is too damped) along a, none under 8 eV (a zero at 0.12 eV is too damped) along b and 7.24 eV (a zero at 0.68 eV is too damped) along c.", "For light polarised along a, the ε₂ of the transitions between bands is already over 1 at 0.3 eV, the lowest energy that is looked at, so no onset is given. A clear window, in which it stays under 1 just above the plasmon, is looked for only where the plasmon lies under 5 eV.", "At 633 nm, by axis, ε is 7.9 + 28i along a, −15 + 30i along b and 6.6 + 29i along c. Depending on the polarisation, it reflects 56% along a, 70% along b and 56% along c, a contrast of 14 points.", "The absorption of a small sphere of it in water has no strong, clear peak between 0.5 and 5 eV, but rises to 72 μm² per μm³ by 5 eV. The sphere's plasmon needs ε₁ near −3.5 and a small ε₂.", "From 1.44 eV to 2.12 eV, ε₁ is negative for one polarisation and positive for another, and that is the widest of several such stretches. But to count as hyperbolic it has to be larger in size than ε₂ in both, and no such range is 0.05 eV wide. Within that stretch it comes nearest at 1.85 eV, where ε is 9.0 + 25i along a, −13 + 37i along b and 7.7 + 27i along c.", "The remaining notes are on the crystal's structure and ground state.", "Another structure of this formula, one from the Materials Project in space group P6_3/mmc, lies 12 meV per atom below the crystal."]}, "run_times": {"this_property": ["r²SCAN single point with independent-particle optics (4 atoms, 648 k-points, 324-point k-mesh for the optics, 73 bands, k·p interpolation between the k-points): 85 s on 4 vCPUs (Intel Xeon)."]}}